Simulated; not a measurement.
{"material": "amorphous Dy₀.₆Ba₀.₄O₁.₃ on 4H-SiC", "family": "amorphous insulators on GaN and silicon carbide", "design": {"channel": "4H-SiC", "host": "Dy", "guest": "Ba", "share": 0.4, "nitrogen": 0}, "what": "one periodic stack of partly crystallised Dy₀.₆Ba₀.₄O₁.₃ and 4H-SiC(0001), with two interfaces", "formula": "Ba16Dy24C120H24O64Si120", "method": "Quenched from the melt with the learned potential PET-MAD, and partly relaxed in r²SCAN (our DFT code) with the channel's inner planes held. The barriers use this stack's line-up, HSE06 edges for the channel, and dielectric-dependent PBE0 edges for the vibrating glass. The channel is two mirrored halves, whose backs are capped with hydrogen and face each other across a gap.", "check_against_measurements": {"summary": "Barriers for holes were compared with 18 photoemission values from three groups, mostly of simple oxides on GaN. A change of insulator within one group's values was 0.63 eV off, against 1.03 eV for predicting no change, but among the metal oxides alone it was hardly better than predicting no change. Barriers for electrons failed the same check (1.6 eV off, no better than no change), and oxynitrides, the interface's own dipole and the other properties are unchecked.", "properties": {"barrier for holes": {"bar": "missed, with an error in a change of 0.63 eV, where 0.5 was allowed and predicting no change gives 1.03", "least_change_taken_as_resolved": "0.65 eV"}}, "failed": {"barrier for electrons": "an error in a change of 1.63 eV, against a bar of 0.50 and 1.60 for predicting no change"}}, "known_limit": "Against 12 measured cases on GaN and SiC, ten of this method's conduction edges were within about 0.8 eV, as often high as low. MgO's was about 3 eV too low, and that of an oxide of Al and Ti 1.5 eV too high. So a change in the barrier for electrons between insulators was no better than predicting none. Where our DFT code holds a lanthanide's 4f shell in the core, it uses pslibrary's PAW files with an added f projector. That projector was set by agreement with VASP, so a repeat in VASP isn't wholly independent.", "caveats": ["The learned potential treated Dy as Y. DFT has Dy with its 4f shell in the core, so the edges leave out any 4f levels.", "By our own rule, a cell is partly crystallised if its cations' strongest Bragg peak is over half a perfect crystal's. Glassy ones have 0.15 to 0.4 of it, and some lie between.", "The hybrid's gaps of these glasses can miss those of real films by about 2 eV either way. Silica's is 9.9 eV against a measured 8.9 (Afanas'ev and Stesmans, 2000), and MgO's barriers on GaN are 2.3 eV for holes and 0.1 for electrons, against a measured 1.2 and 2.8 (Supardan and colleagues, 2019)."], "quench_ps": 13.8, "partly_crystallised": true, "strongest_bragg_peak_of_the_cations": 0.534, "barriers_ev": {"electrons": -0.239, "holes": 1.916}, "r2scan_gap_at_one_k_point_ev": 1.679, "largest_force_left_ev_angstrom": 0.148, "structure_from_learned_potential": {"lattice_angstrom": [[9.228, 5.328, 0.0], [-9.228, 5.328, 0.0], [0.0, 0.0, 48.546]], "sites_fractional": [["Si", 0.9983, 0.5031, 0.5652], ["Si", 0.1626, 0.8335, 0.5535], ["Si", 0.9968, 0.0044, 0.5658], ["Si", 0.1681, 0.3389, 0.5652], ["Si", 0.3307, 0.6732, 0.5641], ["Si", 0.3243, 0.1631, 0.5653], ["Si", 0.4961, 0.5044, 0.5663], ["Si", 0.6614, 0.8361, 0.566], ["Si", 0.498, 0.0015, 0.5638], ["Si", 0.6616, 0.3331, 0.5662], ["Si", 0.8282, 0.6654, 0.566], ["Si", 0.8334, 0.172, 0.5656], ["C", 0.1629, 0.6667, 0.5499], ["C", 0.3311, 0.0013, 0.5504], ["C", 0.1624, 0.1677, 0.5518], ["C", 0.3322, 0.5053, 0.5518], ["C", 0.4986, 0.8362, 0.551], ["C", 0.4939, 0.3332, 0.5531], ["C", 0.6646, 0.6695, 0.5526], ["C", 0.8304, 0.0021, 0.5526], ["C", 0.6654, 0.169, 0.552], ["C", 0.8295, 0.5007, 0.5523], ["C", 0.9952, 0.8353, 0.5523], ["C", 0.9997, 0.3369, 0.5521], ["Si", 0.1661, 0.6651, 0.5112], ["Si", 0.3345, 0.0016, 0.5114], ["Si", 0.1658, 0.1675, 0.513], ["Si", 0.3336, 0.5008, 0.513], ["Si", 0.5007, 0.8337, 0.5126], ["Si", 0.4989, 0.3339, 0.5136], ["Si", 0.6657, 0.6666, 0.5134], ["Si", 0.8327, 0.0008, 0.5133], ["Si", 0.6673, 0.1674, 0.5131], ["Si", 0.8317, 0.4993, 0.5133], ["Si", 0.9976, 0.8336, 0.5119], ["Si", 0.9995, 0.3335, 0.5132], ["C", 0.1667, 0.5, 0.4998], ["C", 0.3333, 0.8333, 0.4998], ["C", 0.1667, 1.0, 0.4998], ["C", 0.3333, 0.3333, 0.4998], ["C", 0.5, 0.6667, 0.4998], ["C", 0.5, 0.1667, 0.4998], ["C", 0.6667, 0.5, 0.4998], ["C", 0.8333, 0.8333, 0.4998], ["C", 0.6667, 1.0, 0.4998], ["C", 0.8333, 0.3333, 0.4998], ["C", 0.0, 0.6667, 0.4998], ["C", 0.0, 0.1667, 0.4998], ["Si", 0.1667, 0.5, 0.4608], ["Si", 0.3333, 0.8333, 0.4608], ["Si", 0.1667, 1.0, 0.4608], ["Si", 0.3333, 0.3333, 0.4608], ["Si", 0.5, 0.6667, 0.4608], ["Si", 0.5, 0.1667, 0.4608], ["Si", 0.6667, 0.5, 0.4608], ["Si", 0.8333, 0.8333, 0.4608], ["Si", 0.6667, 1.0, 0.4608], ["Si", 0.8333, 0.3333, 0.4608], ["Si", 0.0, 0.6667, 0.4608], ["Si", 0.0, 0.1667, 0.4608], ["C", 0.1667, 0.6667, 0.4478], ["C", 0.3333, 0.0, 0.4478], ["C", 0.1667, 0.1667, 0.4478], ["C", 0.3333, 0.5, 0.4478], ["C", 0.5, 0.8333, 0.4478], ["C", 0.5, 0.3333, 0.4478], ["C", 0.6667, 0.6667, 0.4478], ["C", 0.8333, 0.0, 0.4478], ["C", 0.6667, 0.1667, 0.4478], ["C", 0.8333, 0.5, 0.4478], ["C", 0.0, 0.8333, 0.4478], ["C", 0.0, 0.3333, 0.4478], ["Si", 0.1667, 0.6667, 0.4089], ["Si", 0.3333, 0.0, 0.4089], ["Si", 0.1667, 0.1667, 0.4089], ["Si", 0.3333, 0.5, 0.4089], ["Si", 0.5, 0.8333, 0.4089], ["Si", 0.5, 0.3333, 0.4089], ["Si", 0.6667, 0.6667, 0.4089], ["Si", 0.8333, 0.0, 0.4089], ["Si", 0.6667, 0.1667, 0.4089], ["Si", 0.8333, 0.5, 0.4089], ["Si", 0.0, 0.8333, 0.4089], ["Si", 0.0, 0.3333, 0.4089], ["C", 1.0, 0.5, 0.3961], ["C", 0.1667, 0.8333, 0.3961], ["C", 0.0, 0.0, 0.3961], ["C", 0.1667, 0.3333, 0.3961], ["C", 0.3333, 0.6667, 0.3961], ["C", 0.3333, 0.1667, 0.3961], ["C", 0.5, 0.5, 0.3961], ["C", 0.6667, 0.8333, 0.3961], ["C", 0.5, 1.0, 0.3961], ["C", 0.6667, 0.3333, 0.3961], ["C", 0.8333, 0.6667, 0.3961], ["C", 0.8333, 0.1667, 0.3961], ["Si", 1.0, 0.5, 0.357], ["Si", 0.1667, 0.8333, 0.357], ["Si", 0.0, 0.0, 0.357], ["Si", 0.1667, 0.3333, 0.357], ["Si", 0.3333, 0.6667, 0.357], ["Si", 0.3333, 0.1667, 0.357], ["Si", 0.5, 0.5, 0.357], ["Si", 0.6667, 0.8333, 0.357], ["Si", 0.5, 1.0, 0.357], ["Si", 0.6667, 0.3333, 0.357], ["Si", 0.8333, 0.6667, 0.357], ["Si", 0.8333, 0.1667, 0.357], ["C", 0.1667, 0.6667, 0.3441], ["C", 0.3333, 0.0, 0.3441], ["C", 0.1667, 0.1667, 0.3441], ["C", 0.3333, 0.5, 0.3441], ["C", 0.5, 0.8333, 0.3441], ["C", 0.5, 0.3333, 0.3441], ["C", 0.6667, 0.6667, 0.3441], ["C", 0.8333, 0.0, 0.3441], ["C", 0.6667, 0.1667, 0.3441], ["C", 0.8333, 0.5, 0.3441], ["C", 0.0, 0.8333, 0.3441], ["C", 0.0, 0.3333, 0.3441], ["H", 0.1667, 0.6667, 0.322], ["H", 0.3333, 0.0, 0.322], ["H", 0.1667, 0.1667, 0.322], ["H", 0.3333, 0.5, 0.322], ["H", 0.5, 0.8333, 0.322], ["H", 0.5, 0.3333, 0.322], ["H", 0.6667, 0.6667, 0.322], ["H", 0.8333, 0.0, 0.322], ["H", 0.6667, 0.1667, 0.322], ["H", 0.8333, 0.5, 0.322], ["H", 0.0, 0.8333, 0.322], ["H", 0.0, 0.3333, 0.322], ["Si", 0.9993, 0.4978, 0.9997], ["Si", 0.1737, 0.8477, 0.0002], ["Si", 0.0004, 0.9999, 0.0118], ["Si", 0.1631, 0.3336, 0.999], ["Si", 0.3326, 0.6687, 0.9973], ["Si", 0.335, 0.1709, 0.9989], ["Si", 0.5012, 0.5015, 0.9983], ["Si", 0.6686, 0.8303, 0.9977], ["Si", 0.5041, 0.0011, 0.0002], ["Si", 0.6655, 0.3333, 0.9969], ["Si", 0.8411, 0.6701, 0.9989], ["Si", 0.8362, 0.1657, 0.9993], ["C", 0.1674, 0.672, 0.0115], ["C", 0.3395, 0.0072, 0.0134], ["C", 0.1678, 0.1689, 0.0135], ["C", 0.3321, 0.5012, 0.0115], ["C", 0.5021, 0.8316, 0.0119], ["C", 0.5008, 0.3351, 0.012], ["C", 0.6709, 0.6674, 0.0118], ["C", 0.8315, 0.9975, 0.0135], ["C", 0.6703, 0.1691, 0.0121], ["C", 0.8328, 0.4996, 0.0119], ["C", 0.0031, 0.8342, 0.0146], ["C", 0.9997, 0.3325, 0.0133], ["Si", 0.1675, 0.6676, 0.051], ["Si", 0.3352, 0.0015, 0.0518], ["Si", 0.1687, 0.1689, 0.0529], ["Si", 0.3331, 0.5009, 0.0509], ["Si", 0.4998, 0.832, 0.0511], ["Si", 0.5009, 0.3337, 0.051], ["Si", 0.6667, 0.6661, 0.051], ["Si", 0.8309, 0.9993, 0.0529], ["Si", 0.6675, 0.1682, 0.0512], ["Si", 0.8321, 0.499, 0.0511], ["Si", 0.0002, 0.8316, 0.0534], ["Si", 0.9998, 0.3338, 0.0517], ["C", 0.1667, 0.5, 0.0647], ["C", 0.3333, 0.8333, 0.0647], ["C", 0.1667, 1.0, 0.0647], ["C", 0.3333, 0.3333, 0.0647], ["C", 0.5, 0.6667, 0.0647], ["C", 0.5, 0.1667, 0.0647], ["C", 0.6667, 0.5, 0.0647], ["C", 0.8333, 0.8333, 0.0647], ["C", 0.6667, 1.0, 0.0647], ["C", 0.8333, 0.3333, 0.0647], ["C", 0.0, 0.6667, 0.0647], ["C", 0.0, 0.1667, 0.0647], ["Si", 0.1667, 0.5, 0.1037], ["Si", 0.3333, 0.8333, 0.1037], ["Si", 0.1667, 1.0, 0.1037], ["Si", 0.3333, 0.3333, 0.1037], ["Si", 0.5, 0.6667, 0.1037], ["Si", 0.5, 0.1667, 0.1037], ["Si", 0.6667, 0.5, 0.1037], ["Si", 0.8333, 0.8333, 0.1037], ["Si", 0.6667, 1.0, 0.1037], ["Si", 0.8333, 0.3333, 0.1037], ["Si", 0.0, 0.6667, 0.1037], ["Si", 0.0, 0.1667, 0.1037], ["C", 0.1667, 0.6667, 0.1167], ["C", 0.3333, 0.0, 0.1167], ["C", 0.1667, 0.1667, 0.1167], ["C", 0.3333, 0.5, 0.1167], ["C", 0.5, 0.8333, 0.1167], ["C", 0.5, 0.3333, 0.1167], ["C", 0.6667, 0.6667, 0.1167], ["C", 0.8333, 0.0, 0.1167], ["C", 0.6667, 0.1667, 0.1167], ["C", 0.8333, 0.5, 0.1167], ["C", 0.0, 0.8333, 0.1167], ["C", 0.0, 0.3333, 0.1167], ["Si", 0.1667, 0.6667, 0.1556], ["Si", 0.3333, 0.0, 0.1556], ["Si", 0.1667, 0.1667, 0.1556], ["Si", 0.3333, 0.5, 0.1556], ["Si", 0.5, 0.8333, 0.1556], ["Si", 0.5, 0.3333, 0.1556], ["Si", 0.6667, 0.6667, 0.1556], ["Si", 0.8333, 0.0, 0.1556], ["Si", 0.6667, 0.1667, 0.1556], ["Si", 0.8333, 0.5, 0.1556], ["Si", 0.0, 0.8333, 0.1556], ["Si", 0.0, 0.3333, 0.1556], ["C", 1.0, 0.5, 0.1685], ["C", 0.1667, 0.8333, 0.1685], ["C", 0.0, 0.0, 0.1685], ["C", 0.1667, 0.3333, 0.1685], ["C", 0.3333, 0.6667, 0.1685], ["C", 0.3333, 0.1667, 0.1685], ["C", 0.5, 0.5, 0.1685], ["C", 0.6667, 0.8333, 0.1685], ["C", 0.5, 1.0, 0.1685], ["C", 0.6667, 0.3333, 0.1685], ["C", 0.8333, 0.6667, 0.1685], ["C", 0.8333, 0.1667, 0.1685], ["Si", 1.0, 0.5, 0.2075], ["Si", 0.1667, 0.8333, 0.2075], ["Si", 0.0, 0.0, 0.2075], ["Si", 0.1667, 0.3333, 0.2075], ["Si", 0.3333, 0.6667, 0.2075], ["Si", 0.3333, 0.1667, 0.2075], ["Si", 0.5, 0.5, 0.2075], ["Si", 0.6667, 0.8333, 0.2075], ["Si", 0.5, 1.0, 0.2075], ["Si", 0.6667, 0.3333, 0.2075], ["Si", 0.8333, 0.6667, 0.2075], ["Si", 0.8333, 0.1667, 0.2075], ["C", 0.1667, 0.6667, 0.2205], ["C", 0.3333, 0.0, 0.2205], ["C", 0.1667, 0.1667, 0.2205], ["C", 0.3333, 0.5, 0.2205], ["C", 0.5, 0.8333, 0.2205], ["C", 0.5, 0.3333, 0.2205], ["C", 0.6667, 0.6667, 0.2205], ["C", 0.8333, 0.0, 0.2205], ["C", 0.6667, 0.1667, 0.2205], ["C", 0.8333, 0.5, 0.2205], ["C", 0.0, 0.8333, 0.2205], ["C", 0.0, 0.3333, 0.2205], ["H", 0.1667, 0.6667, 0.2425], ["H", 0.3333, 0.0, 0.2425], ["H", 0.1667, 0.1667, 0.2425], ["H", 0.3333, 0.5, 0.2425], ["H", 0.5, 0.8333, 0.2425], ["H", 0.5, 0.3333, 0.2425], ["H", 0.6667, 0.6667, 0.2425], ["H", 0.8333, 0.0, 0.2425], ["H", 0.6667, 0.1667, 0.2425], ["H", 0.8333, 0.5, 0.2425], ["H", 0.0, 0.8333, 0.2425], ["H", 0.0, 0.3333, 0.2425], ["Dy", 0.4397, 0.6602, 0.6283], ["O", 0.323, 0.9992, 0.6694], ["Dy", 0.1762, 0.2303, 0.8076], ["O", 0.1613, 0.0146, 0.7973], ["O", 0.6958, 0.3347, 0.7231], ["Ba", 0.611, 0.2419, 0.8698], ["Ba", 0.7321, 0.4943, 0.785], ["O", 0.5036, 0.9978, 0.9669], ["O", 0.6582, 0.3304, 0.5996], ["O", 0.61, 0.0404, 0.7095], ["Dy", 0.0249, 0.1835, 0.6261], ["Dy", 0.0938, 0.5802, 0.8105], ["O", 0.3411, 0.4584, 0.7398], ["O", 0.8466, 0.1454, 0.9667], ["Ba", 0.3185, 0.4107, 0.9289], ["Ba", 0.2277, 0.8724, 0.6193], ["O", 0.0157, 0.5257, 0.5979], ["O", 0.8792, 0.6956, 0.9664], ["O", 0.8084, 0.0261, 0.651], ["O", 0.137, 0.2194, 0.6653], ["O", 0.0116, 0.8831, 0.8651], ["Dy", 0.64, 0.1542, 0.7511], ["Ba", 0.7977, 0.9718, 0.8701], ["Ba", 0.8324, 0.6608, 0.7012], ["O", 0.2627, 0.5676, 0.659], ["O", 0.4833, 0.002, 0.5968], ["Ba", 0.5049, 0.7203, 0.7565], ["O", 0.5908, 0.0587, 0.9097], ["Dy", 0.1419, 0.0219, 0.684], ["O", 0.095, 0.2244, 0.765], ["Dy", 0.3078, 0.2364, 0.7453], ["O", 0.4244, 0.7112, 0.707], ["Dy", 0.9297, 0.8587, 0.8164], ["Ba", 0.8359, 0.2971, 0.931], ["O", 0.3672, 0.0671, 0.8473], ["O", 0.1023, 0.7582, 0.7043], ["O", 0.6598, 0.3288, 0.9632], ["O", 0.4061, 0.3119, 0.7908], ["O", 0.6511, 0.8389, 0.5999], ["Dy", 0.6444, 0.0644, 0.6283], ["Dy", 0.207, 0.108, 0.8726], ["O", 0.0018, 0.489, 0.9665], ["O", 0.7649, 0.0583, 0.7678], ["Dy", 0.2865, 0.4401, 0.6932], ["O", 0.3036, 0.13, 0.598], ["O", 0.953, 0.0794, 0.8233], ["Dy", 0.4064, 0.0766, 0.9365], ["Dy", 0.6306, 0.8601, 0.6859], ["O", 0.4085, 0.0849, 0.7546], ["Ba", 0.8734, 0.2361, 0.6911], ["O", 0.6651, 0.2414, 0.6573], ["O", 0.1156, 0.0359, 0.7279], ["O", 0.3013, 0.8506, 0.9185], ["Dy", 0.9156, 0.9889, 0.7513], ["Dy", 0.85, 0.2079, 0.8057], ["Dy", 0.9425, 0.6483, 0.8688], ["Ba", 0.8529, 0.4949, 0.6322], ["O", 0.8388, 0.1768, 0.5996], ["Dy", 0.4022, 0.115, 0.8026], ["O", 0.6295, 0.6836, 0.6573], ["O", 0.6395, 0.2096, 0.798], ["O", 0.4927, 0.515, 0.5998], ["O", 0.2532, 0.3074, 0.8512], ["O", 0.3677, 0.2012, 0.9047], ["O", 0.1259, 0.585, 0.8572], ["Dy", 0.1261, 0.438, 0.7544], ["Dy", 0.5177, 0.8445, 0.9361], ["O", 0.7077, 0.7778, 0.8318], ["O", 0.4806, 0.8628, 0.6512], ["O", 0.8383, 0.2349, 0.8526], ["O", 0.1747, 0.8803, 0.9674], ["Ba", 0.5228, 0.5647, 0.8552], ["O", 0.1484, 0.3094, 0.9661], ["O", 0.3273, 0.6754, 0.9631], ["O", 0.3181, 0.1723, 0.9658], ["O", 0.3203, 0.6929, 0.5966], ["O", 0.9554, 0.5896, 0.9113], ["O", 0.5029, 0.5058, 0.9652], ["O", 0.3735, 0.2689, 0.6996], ["Ba", 0.1543, 0.8379, 0.754], ["O", 0.0892, 0.3777, 0.8159], ["O", 0.8374, 0.6777, 0.5994], ["O", 0.1759, 0.3372, 0.5984], ["Ba", 0.0102, 0.0478, 0.9469], ["O", 0.0486, 0.1834, 0.8962], ["Dy", 0.2835, 0.7575, 0.6831], ["Dy", 0.0689, 0.3471, 0.8616], ["Ba", 0.3639, 0.8298, 0.8722], ["O", 0.9815, 0.8385, 0.6569], ["O", 0.939, 0.6495, 0.8207], ["Ba", 0.4499, 0.3104, 0.6316], ["O", 0.7809, 0.8614, 0.7162], ["O", 0.2473, 0.6581, 0.7756], ["O", 0.71, 0.5164, 0.8738], ["O", 0.5109, 0.7163, 0.899], ["O", 0.9897, 0.9992, 0.5997], ["O", 0.0958, 0.4263, 0.7111], ["O", 0.8706, 0.7884, 0.7714], ["Ba", 0.7032, 0.5701, 0.9305], ["Dy", 0.5197, 0.1752, 0.6928], ["O", 0.9309, 0.4229, 0.7791], ["Dy", 0.8137, 0.8239, 0.6296], ["Dy", 0.1144, 0.6902, 0.9432], ["O", 0.6796, 0.8369, 0.9642]]}, "structure_after_r2scan": {"lattice_angstrom": [[9.228, 5.328, 0.0], [-9.228, 5.328, 0.0], [0.0, 0.0, 48.546]], "sites_fractional": [["Si", 0.0007, 0.5025, 0.565], ["Si", 0.1645, 0.8329, 0.5544], ["Si", 0.9985, 0.0024, 0.5651], ["Si", 0.1699, 0.3388, 0.5652], ["Si", 0.333, 0.672, 0.5643], ["Si", 0.3254, 0.1624, 0.5656], ["Si", 0.4982, 0.5028, 0.566], ["Si", 0.6635, 0.8346, 0.5661], ["Si", 0.4997, 0.0007, 0.5644], ["Si", 0.6643, 0.3325, 0.5662], ["Si", 0.8311, 0.6635, 0.5657], ["Si", 0.8359, 0.1711, 0.5656], ["C", 0.1654, 0.6668, 0.5501], ["C", 0.3328, 0.0009, 0.5508], ["C", 0.164, 0.1676, 0.5518], ["C", 0.334, 0.5045, 0.5518], ["C", 0.5003, 0.8355, 0.5513], ["C", 0.4959, 0.3321, 0.5532], ["C", 0.6668, 0.6684, 0.5527], ["C", 0.8318, 0.001, 0.5525], ["C", 0.6671, 0.168, 0.5523], ["C", 0.8315, 0.4993, 0.5522], ["C", 0.9969, 0.8339, 0.5519], ["C", 0.0013, 0.3361, 0.5521], ["Si", 0.1665, 0.6654, 0.5113], ["Si", 0.3344, 0.0011, 0.5116], ["Si", 0.1661, 0.1675, 0.5131], ["Si", 0.3339, 0.5008, 0.5131], ["Si", 0.5011, 0.8336, 0.5128], ["Si", 0.499, 0.3335, 0.5137], ["Si", 0.6661, 0.6664, 0.5135], ["Si", 0.8329, 0.0006, 0.5133], ["Si", 0.6675, 0.167, 0.5133], ["Si", 0.832, 0.4989, 0.5133], ["Si", 0.9982, 0.8333, 0.5118], ["Si", 0.9997, 0.3333, 0.5132], ["C", 0.1667, 0.5, 0.4998], ["C", 0.3333, 0.8333, 0.4998], ["C", 0.1667, 1.0, 0.4998], ["C", 0.3333, 0.3333, 0.4998], ["C", 0.5, 0.6667, 0.4998], ["C", 0.5, 0.1667, 0.4998], ["C", 0.6667, 0.5, 0.4998], ["C", 0.8333, 0.8333, 0.4998], ["C", 0.6667, 1.0, 0.4998], ["C", 0.8333, 0.3333, 0.4998], ["C", 0.0, 0.6667, 0.4998], ["C", 0.0, 0.1667, 0.4998], ["Si", 0.1667, 0.5, 0.4608], ["Si", 0.3333, 0.8333, 0.4608], ["Si", 0.1667, 1.0, 0.4608], ["Si", 0.3333, 0.3333, 0.4608], ["Si", 0.5, 0.6667, 0.4608], ["Si", 0.5, 0.1667, 0.4608], ["Si", 0.6667, 0.5, 0.4608], ["Si", 0.8333, 0.8333, 0.4608], ["Si", 0.6667, 1.0, 0.4608], ["Si", 0.8333, 0.3333, 0.4608], ["Si", 0.0, 0.6667, 0.4608], ["Si", 0.0, 0.1667, 0.4608], ["C", 0.1667, 0.6667, 0.4478], ["C", 0.3333, 0.0, 0.4478], ["C", 0.1667, 0.1667, 0.4478], ["C", 0.3333, 0.5, 0.4478], ["C", 0.5, 0.8333, 0.4478], ["C", 0.5, 0.3333, 0.4478], ["C", 0.6667, 0.6667, 0.4478], ["C", 0.8333, 0.0, 0.4478], ["C", 0.6667, 0.1667, 0.4478], ["C", 0.8333, 0.5, 0.4478], ["C", 0.0, 0.8333, 0.4478], ["C", 0.0, 0.3333, 0.4478], ["Si", 0.1667, 0.6667, 0.4089], ["Si", 0.3333, 0.0, 0.4089], ["Si", 0.1667, 0.1667, 0.4089], ["Si", 0.3333, 0.5, 0.4089], ["Si", 0.5, 0.8333, 0.4089], ["Si", 0.5, 0.3333, 0.4089], ["Si", 0.6667, 0.6667, 0.4089], ["Si", 0.8333, 0.0, 0.4089], ["Si", 0.6667, 0.1667, 0.4089], ["Si", 0.8333, 0.5, 0.4089], ["Si", 0.0, 0.8333, 0.4089], ["Si", 0.0, 0.3333, 0.4089], ["C", 1.0, 0.5, 0.3961], ["C", 0.1667, 0.8333, 0.3961], ["C", 0.0, 0.0, 0.3961], ["C", 0.1667, 0.3333, 0.3961], ["C", 0.3333, 0.6667, 0.3961], ["C", 0.3333, 0.1667, 0.3961], ["C", 0.5, 0.5, 0.3961], ["C", 0.6667, 0.8333, 0.3961], ["C", 0.5, 1.0, 0.3961], ["C", 0.6667, 0.3333, 0.3961], ["C", 0.8333, 0.6667, 0.3961], ["C", 0.8333, 0.1667, 0.3961], ["Si", 1.0, 0.5, 0.357], ["Si", 0.1667, 0.8333, 0.357], ["Si", 0.0, 0.0, 0.357], ["Si", 0.1667, 0.3333, 0.357], ["Si", 0.3333, 0.6667, 0.357], ["Si", 0.3333, 0.1667, 0.357], ["Si", 0.5, 0.5, 0.357], ["Si", 0.6667, 0.8333, 0.357], ["Si", 0.5, 1.0, 0.357], ["Si", 0.6667, 0.3333, 0.357], ["Si", 0.8333, 0.6667, 0.357], ["Si", 0.8333, 0.1667, 0.357], ["C", 0.1667, 0.6667, 0.3441], ["C", 0.3333, 0.0, 0.3441], ["C", 0.1667, 0.1667, 0.3441], ["C", 0.3333, 0.5, 0.3441], ["C", 0.5, 0.8333, 0.3441], ["C", 0.5, 0.3333, 0.3441], ["C", 0.6667, 0.6667, 0.3441], ["C", 0.8333, 0.0, 0.3441], ["C", 0.6667, 0.1667, 0.3441], ["C", 0.8333, 0.5, 0.3441], ["C", 0.0, 0.8333, 0.3441], ["C", 0.0, 0.3333, 0.3441], ["H", 0.1667, 0.6667, 0.322], ["H", 0.3333, 0.0, 0.322], ["H", 0.1667, 0.1667, 0.322], ["H", 0.3333, 0.5, 0.322], ["H", 0.5, 0.8333, 0.322], ["H", 0.5, 0.3333, 0.322], ["H", 0.6667, 0.6667, 0.322], ["H", 0.8333, 0.0, 0.322], ["H", 0.6667, 0.1667, 0.322], ["H", 0.8333, 0.5, 0.322], ["H", 0.0, 0.8333, 0.322], ["H", 0.0, 0.3333, 0.322], ["Si", 0.996, 0.4916, 0.0002], ["Si", 0.1735, 0.8437, 0.0002], ["Si", 0.0017, 0.9993, 0.0107], ["Si", 0.1612, 0.3287, 0.9989], ["Si", 0.3303, 0.6643, 0.9978], ["Si", 0.3362, 0.1681, 0.9991], ["Si", 0.4998, 0.4995, 0.9984], ["Si", 0.6679, 0.828, 0.998], ["Si", 0.5042, 0.9981, 0.9999], ["Si", 0.6652, 0.3337, 0.9979], ["Si", 0.8408, 0.6673, 0.9991], ["Si", 0.8346, 0.165, 0.9998], ["C", 0.1649, 0.6679, 0.0114], ["C", 0.3393, 0.0038, 0.0131], ["C", 0.1693, 0.1669, 0.0135], ["C", 0.3307, 0.4978, 0.0115], ["C", 0.5013, 0.8291, 0.0119], ["C", 0.5, 0.3339, 0.0123], ["C", 0.6703, 0.6652, 0.0117], ["C", 0.8319, 0.9962, 0.0132], ["C", 0.6686, 0.1674, 0.0122], ["C", 0.8327, 0.4982, 0.0125], ["C", 0.0033, 0.8333, 0.0141], ["C", 0.9994, 0.3295, 0.0137], ["Si", 0.1668, 0.667, 0.051], ["Si", 0.3353, 0.001, 0.0517], ["Si", 0.1685, 0.1681, 0.0529], ["Si", 0.3325, 0.5, 0.0508], ["Si", 0.4998, 0.8315, 0.0511], ["Si", 0.5005, 0.3333, 0.0511], ["Si", 0.6666, 0.6656, 0.051], ["Si", 0.8315, 0.999, 0.0528], ["Si", 0.6671, 0.1678, 0.0512], ["Si", 0.832, 0.4989, 0.0513], ["Si", 0.0003, 0.8318, 0.0532], ["Si", 0.9998, 0.3332, 0.0519], ["C", 0.1667, 0.5, 0.0647], ["C", 0.3333, 0.8333, 0.0647], ["C", 0.1667, 1.0, 0.0647], ["C", 0.3333, 0.3333, 0.0647], ["C", 0.5, 0.6667, 0.0647], ["C", 0.5, 0.1667, 0.0647], ["C", 0.6667, 0.5, 0.0647], ["C", 0.8333, 0.8333, 0.0647], ["C", 0.6667, 1.0, 0.0647], ["C", 0.8333, 0.3333, 0.0647], ["C", 0.0, 0.6667, 0.0647], ["C", 0.0, 0.1667, 0.0647], ["Si", 0.1667, 0.5, 0.1037], ["Si", 0.3333, 0.8333, 0.1037], ["Si", 0.1667, 1.0, 0.1037], ["Si", 0.3333, 0.3333, 0.1037], ["Si", 0.5, 0.6667, 0.1037], ["Si", 0.5, 0.1667, 0.1037], ["Si", 0.6667, 0.5, 0.1037], ["Si", 0.8333, 0.8333, 0.1037], ["Si", 0.6667, 1.0, 0.1037], ["Si", 0.8333, 0.3333, 0.1037], ["Si", 0.0, 0.6667, 0.1037], ["Si", 0.0, 0.1667, 0.1037], ["C", 0.1667, 0.6667, 0.1167], ["C", 0.3333, 0.0, 0.1167], ["C", 0.1667, 0.1667, 0.1167], ["C", 0.3333, 0.5, 0.1167], ["C", 0.5, 0.8333, 0.1167], ["C", 0.5, 0.3333, 0.1167], ["C", 0.6667, 0.6667, 0.1167], ["C", 0.8333, 0.0, 0.1167], ["C", 0.6667, 0.1667, 0.1167], ["C", 0.8333, 0.5, 0.1167], ["C", 0.0, 0.8333, 0.1167], ["C", 0.0, 0.3333, 0.1167], ["Si", 0.1667, 0.6667, 0.1556], ["Si", 0.3333, 0.0, 0.1556], ["Si", 0.1667, 0.1667, 0.1556], ["Si", 0.3333, 0.5, 0.1556], ["Si", 0.5, 0.8333, 0.1556], ["Si", 0.5, 0.3333, 0.1556], ["Si", 0.6667, 0.6667, 0.1556], ["Si", 0.8333, 0.0, 0.1556], ["Si", 0.6667, 0.1667, 0.1556], ["Si", 0.8333, 0.5, 0.1556], ["Si", 0.0, 0.8333, 0.1556], ["Si", 0.0, 0.3333, 0.1556], ["C", 1.0, 0.5, 0.1685], ["C", 0.1667, 0.8333, 0.1685], ["C", 0.0, 0.0, 0.1685], ["C", 0.1667, 0.3333, 0.1685], ["C", 0.3333, 0.6667, 0.1685], ["C", 0.3333, 0.1667, 0.1685], ["C", 0.5, 0.5, 0.1685], ["C", 0.6667, 0.8333, 0.1685], ["C", 0.5, 1.0, 0.1685], ["C", 0.6667, 0.3333, 0.1685], ["C", 0.8333, 0.6667, 0.1685], ["C", 0.8333, 0.1667, 0.1685], ["Si", 1.0, 0.5, 0.2075], ["Si", 0.1667, 0.8333, 0.2075], ["Si", 0.0, 0.0, 0.2075], ["Si", 0.1667, 0.3333, 0.2075], ["Si", 0.3333, 0.6667, 0.2075], ["Si", 0.3333, 0.1667, 0.2075], ["Si", 0.5, 0.5, 0.2075], ["Si", 0.6667, 0.8333, 0.2075], ["Si", 0.5, 1.0, 0.2075], ["Si", 0.6667, 0.3333, 0.2075], ["Si", 0.8333, 0.6667, 0.2075], ["Si", 0.8333, 0.1667, 0.2075], ["C", 0.1667, 0.6667, 0.2205], ["C", 0.3333, 0.0, 0.2205], ["C", 0.1667, 0.1667, 0.2205], ["C", 0.3333, 0.5, 0.2205], ["C", 0.5, 0.8333, 0.2205], ["C", 0.5, 0.3333, 0.2205], ["C", 0.6667, 0.6667, 0.2205], ["C", 0.8333, 0.0, 0.2205], ["C", 0.6667, 0.1667, 0.2205], ["C", 0.8333, 0.5, 0.2205], ["C", 0.0, 0.8333, 0.2205], ["C", 0.0, 0.3333, 0.2205], ["H", 0.1667, 0.6667, 0.2425], ["H", 0.3333, 0.0, 0.2425], ["H", 0.1667, 0.1667, 0.2425], ["H", 0.3333, 0.5, 0.2425], ["H", 0.5, 0.8333, 0.2425], ["H", 0.5, 0.3333, 0.2425], ["H", 0.6667, 0.6667, 0.2425], ["H", 0.8333, 0.0, 0.2425], ["H", 0.6667, 0.1667, 0.2425], ["H", 0.8333, 0.5, 0.2425], ["H", 0.0, 0.8333, 0.2425], ["H", 0.0, 0.3333, 0.2425], ["Dy", 0.4388, 0.6461, 0.628], ["O", 0.3257, 0.9848, 0.6683], ["Dy", 0.1485, 0.1573, 0.8081], ["O", 0.1299, 0.9406, 0.7983], ["O", 0.6431, 0.2638, 0.7302], ["Ba", 0.58, 0.174, 0.8695], ["Ba", 0.7073, 0.4182, 0.7793], ["O", 0.5049, 0.99, 0.9666], ["O", 0.6638, 0.3311, 0.5996], ["O", 0.5456, 0.9717, 0.7069], ["Dy", 0.0306, 0.1766, 0.6249], ["Dy", 0.0657, 0.5134, 0.8115], ["O", 0.3425, 0.4147, 0.7436], ["O", 0.8385, 0.144, 0.967], ["Ba", 0.3163, 0.3577, 0.9309], ["Ba", 0.2273, 0.8635, 0.62], ["O", 0.0221, 0.5256, 0.5976], ["O", 0.8816, 0.691, 0.9664], ["O", 0.8191, 0.0131, 0.6494], ["O", 0.1396, 0.2122, 0.6652], ["O", 0.9659, 0.8128, 0.8623], ["Dy", 0.5925, 0.0667, 0.7504], ["Ba", 0.7617, 0.9012, 0.8672], ["Ba", 0.8691, 0.6799, 0.6985], ["O", 0.2822, 0.5639, 0.6621], ["O", 0.4863, 0.0011, 0.5975], ["Ba", 0.5073, 0.6686, 0.7626], ["O", 0.5701, 0.0269, 0.9112], ["Dy", 0.1548, 0.0261, 0.6831], ["O", 0.0921, 0.1724, 0.7647], ["Dy", 0.3035, 0.1864, 0.7461], ["O", 0.4448, 0.6696, 0.7095], ["Dy", 0.8929, 0.7842, 0.8134], ["Ba", 0.8057, 0.2829, 0.932], ["O", 0.3317, 0.9907, 0.8489], ["O", 0.1133, 0.7123, 0.7035], ["O", 0.6621, 0.3378, 0.9643], ["O", 0.3813, 0.2397, 0.7926], ["O", 0.6555, 0.8367, 0.6001], ["Dy", 0.6519, 0.0483, 0.628], ["Dy", 0.169, 0.0361, 0.873], ["O", 0.99, 0.4715, 0.9671], ["O", 0.746, 0.9995, 0.7651], ["Dy", 0.2971, 0.4255, 0.6958], ["O", 0.3041, 0.1306, 0.5985], ["O", 0.916, 0.0047, 0.8181], ["Dy", 0.3731, 0.03, 0.9376], ["Dy", 0.632, 0.8266, 0.6852], ["O", 0.3693, 0.0036, 0.7584], ["Ba", 0.883, 0.1826, 0.6932], ["O", 0.6834, 0.2246, 0.6587], ["O", 0.1161, 0.9885, 0.7272], ["O", 0.2863, 0.8082, 0.9186], ["Dy", 0.9155, 0.951, 0.7509], ["Dy", 0.8257, 0.1457, 0.8034], ["Dy", 0.9099, 0.5855, 0.8679], ["Ba", 0.8613, 0.4818, 0.6324], ["O", 0.8448, 0.1746, 0.5997], ["Dy", 0.3737, 0.0426, 0.8038], ["O", 0.6414, 0.6671, 0.6567], ["O", 0.611, 0.1352, 0.7969], ["O", 0.4957, 0.5105, 0.5996], ["O", 0.2194, 0.2331, 0.8514], ["O", 0.3276, 0.1399, 0.9045], ["O", 0.0836, 0.509, 0.8586], ["Dy", 0.1279, 0.3896, 0.7569], ["Dy", 0.5059, 0.8199, 0.9362], ["O", 0.6634, 0.6958, 0.8261], ["O", 0.4966, 0.8493, 0.6511], ["O", 0.8075, 0.1622, 0.8504], ["O", 0.1781, 0.8721, 0.9667], ["Ba", 0.4945, 0.4947, 0.8546], ["O", 0.1413, 0.296, 0.9662], ["O", 0.3209, 0.6679, 0.964], ["O", 0.3248, 0.1672, 0.9657], ["O", 0.3242, 0.6887, 0.5971], ["O", 0.9446, 0.5749, 0.9116], ["O", 0.5001, 0.5044, 0.9652], ["O", 0.3646, 0.2351, 0.7001], ["Ba", 0.1305, 0.7714, 0.7546], ["O", 0.0647, 0.3097, 0.8163], ["O", 0.844, 0.6725, 0.5992], ["O", 0.1791, 0.3397, 0.5985], ["Ba", 0.9685, 0.0238, 0.9468], ["O", 0.0061, 0.1046, 0.8941], ["Dy", 0.3188, 0.7621, 0.6864], ["Dy", 0.0344, 0.2753, 0.8613], ["Ba", 0.3259, 0.7605, 0.8727], ["O", 0.9948, 0.8363, 0.6562], ["O", 0.906, 0.5793, 0.8194], ["Ba", 0.4613, 0.3093, 0.6307], ["O", 0.8267, 0.9049, 0.7095], ["O", 0.2384, 0.6059, 0.7801], ["O", 0.6807, 0.4512, 0.876], ["O", 0.5141, 0.6939, 0.8982], ["O", 0.9925, 0.9935, 0.5991], ["O", 0.0968, 0.3798, 0.7141], ["O", 0.8434, 0.7303, 0.766], ["Ba", 0.7003, 0.5689, 0.9309], ["Dy", 0.5218, 0.1529, 0.6911], ["O", 0.9203, 0.3654, 0.7788], ["Dy", 0.8209, 0.8165, 0.6284], ["Dy", 0.0981, 0.669, 0.9446], ["O", 0.6813, 0.8334, 0.9641]]}, "definitions": "The barrier for holes is the channel's valence edge less the insulator's, and that for electrons is the insulator's conduction edge less the channel's. By our own rule, the glass's valence edge passes over one filled level for every 20 anions, which in oxides usually puts it 0.2 to 0.7 eV under the highest, and with nitrogen can put it further. Its conduction edge passes over up to as many empty levels that are spread over fewer than ten atoms.", "run_times": ["r²SCAN and HSE06 on the channel's crystal in our DFT code (8 atoms): 8 s on 16 vCPUs (Intel Xeon).", "melt, quench and vibrations of the glass with PET-MAD, 6 runs (92 atoms): 1,595 to 1,650 s each on 4 vCPUs (AMD EPYC).", "r²SCAN relaxation of the glass in our DFT code, 6 runs (92 atoms): 220 to 432 s each on 16 vCPUs (Intel Xeon).", "levels of the glass in our DFT code, once with HSE06 and twice with dielectric-dependent PBE0, 6 runs (92 atoms): 389 to 775 s each on 16 vCPUs (Intel Xeon).", "melt and quench of the insulator on the channel with PET-MAD, 10 runs (272 atoms): 1,109 to 1,597 s each on 16 vCPUs (AMD EPYC).", "r²SCAN relaxation of the stack in our DFT code, 10 runs (368 atoms): 346 to 741 s each on 16 vCPUs (Intel Xeon)."]}